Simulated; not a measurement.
{"formula": "Ag3VSe4", "space_group": "P-43m", "property": "Pockels effect", "method": {"name": "r²SCAN perturbation theory for χ⁽²⁾, the Raman tensors and the Born charges, and r²SCAN+rVV10 finite displacements for the vibrations at Γ, in a clamped cell at 0 K and at low optical frequency", "program": "The DFT code, with our own scripts for combining those by Veithen, Gonze and Ghosez's formula", "known_error": "In our tests on three crystals whose gaps in r²SCAN are under 1.5 eV, CdSe's r was 0.9 times the measured one, GaAs's 1.4 times, and CuCl's had the wrong sign."}, "notes": ["r is in Voigt's notation, with x, y and z along a, b and c. Symmetry gives the entries that aren't listed, and all change sign in the inverted crystal.", "Each largest value is over all polarisations of the light and directions of the field. The field's sense, which isn't given, is the one that makes r positive, and its parts' signs follow that.", "A field E changes the refractive index n by −n³rE/2.", "A direction in square brackets is a lattice vector's.", "The remaining notes are on the crystal's structure and ground state.", "r²SCAN+rVV10 puts Cu's and Ag's filled d levels too high, so such a compound's gap is typically 0.6 to 1.1 eV too narrow, and can close."], "values": {"largest_r_pm_per_V": 0.54, "largest_n3r_pm_per_V": 8.46, "largest_n3r_over_the_permittivity_along_the_field_pm_per_V": 1.24, "of_the_largest_r": {"light_polarised": "along [111]", "field": "along [111]", "electrons_part_pm_per_V": 0.44, "ions_part_pm_per_V": 0.1, "clamped_permittivity_along_the_field": 6.83, "vibrations_that_give_most": [{"frequency_cm-1": 124, "part_pm_per_V": 0.49, "kinetic_energy": "56% on Ag, 29% on Se and 15% on V"}, {"frequency_cm-1": 306, "part_pm_per_V": -0.35, "kinetic_energy": "76% on V and 22% on Se"}]}, "r_pm_per_V": {"r41": -0.47}, "electrons_parts_pm_per_V": {"r41": -0.38}, "ions_parts_pm_per_V": {"r41": -0.09}, "refractive_index": 2.497}, "structure": {"cell": {"a": 6.086}, "sites": [["Ag", "3c", 0, 0.5, 0.5], ["V", "1b", 0.5, 0.5, 0.5], ["Se", "4e", 0.2734, 0.2734, 0.2734]], "relaxed_in": "r²SCAN+rVV10", "starting_structure": "a calculated one, made by putting other elements into a structure from the Materials Project or the Crystallography Open Database and relaxing it with the learned potential PET-OMat"}, "ground_state": {"method": "r²SCAN+rVV10", "program": "dft", "energy_above_hull_meV_per_atom": 66, "magnetic_order": "none"}, "notes_on_the_results": {"notes": ["The electrons' response keeps r²SCAN's own gap, which is about 0.8 eV on its k-mesh, though a mesh can miss the band edges. The cell is clamped, as above its acoustic resonances, so the part that a piezoelectric strain adds is left out.", "The product n³r is largest for about the same light and field as r.", "The ratio of n³r to the clamped permittivity along the field is largest for about the same light and field as r.", "The remaining notes are on the crystal's structure and ground state.", "The crystal's relaxation began in space group Cmm2 with 8 atoms in the primitive cell, and ended within 0.03 Å of the higher symmetry of space group P-43m."]}, "run_times": {"this_property": ["r²SCAN DFPT Raman tensors and χ⁽²⁾ with their ground state (8 atoms, 4×4×4 k-mesh, 5×5×5 k-mesh for the density and further k-points of its own for the field's response): 2.6 min on 16 vCPUs (AMD EPYC).", "r²SCAN+rVV10 finite-difference Γ-point phonons with their ground state (8 atoms, 96 k-points): 62 s on 16 vCPUs (AMD EPYC).", "r²SCAN DFPT permittivity and Born charges with their ground state (8 atoms, 96 k-points, further k-points of its own for the field's response): 31 s on 16 vCPUs (AMD EPYC).", "Together these used 66 vCPU-minutes."]}}